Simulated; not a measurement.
{"film": "amorphous InGaZnO₄ (cooled at 270 K/ps)", "defect": "an oxygen vacancy", "method": "Plane-wave PAW DFT in VASP 6.6.1, with the potentials In_d, Ga_d_GW, Zn, O and H, at 450 eV, in a periodic amorphous cell of about 72 metal atoms, made self-consistent at the one k-point (¼, ¼, ¼). Each run begins with a rough one in PBEsol, which in a charged cell gives a BRMIX warning, as it starts from neutral atoms. Every run is a single point at a structure that r²SCAN relaxed in our DFT code, in a cell that a learned potential had quenched. A defect's structure is a minimum from a search about one site. It needn't be the lowest there, nor its charge the stable one. The cell has one defect for about 100 O, and a uniform background cancels any charge. Its O are matched to the perfect film's by the least movement, which also names any vacant site, and a distance from the defect is from the nearest of that site and its H. r²SCAN and LAK are meta-GGAs, and HSE06 is a screened hybrid. A quadrupole coupling, as NMR sees it, is C_Q = eQV_zz/h, where V_zz is the largest principal value in size of the electric field gradient at the nucleus, with the atoms at rest and no spin. η is that tensor's asymmetry, from 0 to 1, and near 1 the sign of C_Q means little. Q is 2.85783 for ²H, −25.58 for ¹⁷O, 772 for ¹¹⁵In, 107 for ⁷¹Ga and 122 for ⁶⁷Zn, in mb (Pyykkö, Mol. Phys. 116, 1328, 2018), the last good to 8%. The cores are frozen, so their polarisation is left out. The atoms described are any H, any hydroxyl's O, the nearest metal to any H on metal and, where electrons are trapped, the nearby metal or pair of metals whose spheres gain most s electrons in r²SCAN. Beside an H, those must also match the metals that hold the electrons in our DFT code. If that leaves no O or no metal, the most changed one is added, which is that within 4 Å whose 1s level the defect moves most, up or down. In, Ga and Zn count as bonded to O within 2.65, 2.35 and 2.5 Å, and to H within 2.45, 2.2 and 2.25, and H to O within 1.3.", "film's_making": "The film is modelled by 8 cubic, periodic and stoichiometric cells of 168 atoms, with no surface and no hydrogen of their own. A learned potential cooled each from a melt, at 270 K/ps from 1,900 to 700 K, at no pressure. r²SCAN relaxed the cells to zero pressure, though a cube keeps a shear stress of about 1 GPa, and aged them: it put a vacancy (neutral, and +2) or a proton at each O, or a hydride beside each metal atom, relaxed, undid that and relaxed again, and kept any form that was over 0.04 eV lower with no O–O or metal–metal bond. A wider search can still find lower ones. A sputtered or ALD film isn't made so, and its structure may differ.", "known_errors": "Against PySCF's r²SCAN with all electrons in 11 small molecules, the gradients at In, Ga and Zn were on average 10 to 12% too small with the usual potentials, and 2 to 4% with semicore ones, which free the next s and p shells. With either they were about 4% too small at O, and 3% too large at H. In four cells of amorphous InGaZnO₄, semicore potentials raised In's by 10%, Ga's by 9% and Zn's by 4%. No value here is corrected for that. In five defects' cells with the usual potentials, a cutoff of 600 eV or four k-points moved an element's in r²SCAN by under 1% on average. No larger cell was tried, and no second code has repeated a film.", "lab_check": "Against seven measured couplings of Zn, Ga and O in crystalline oxides and hydroxides, r²SCAN's median miss was 20%, which misses our bar of 15%, LAK's 20% and HSE06's 18%. r²SCAN's were 20 to 26% too small at three Ga, 43% at the one Zn, and up to 17% too large at three O. With semicore potentials, which we tried afterwards, its median miss was 18%. We found none at In or H, or in a film.", "series": "Quadrupole couplings: oxygen vacancies in amorphous InGaZnO₄ (cooled at 270 K/ps)", "cell": {"name": "cell 1, site 118", "atoms_with_no_defect": "In24 Ga24 Zn24 O96", "side_Å": 13.06, "film's_density_g/cm³": 5.75}, "charge": "0", "metals_about_the_vacant_site_in_the_perfect_film": "In2GaZn", "atoms_within_4_Å_of_the_defect_or_described_below,_by_their_numbers_in_this_cell,_xyz_in_Å": "the vacant site: 0.00 0.00 0.00; Ga 39: -0.89 0.42 -1.26; In 17: -0.54 0.95 1.56; Zn 55: 2.00 0.05 0.00; In 9: -0.26 -2.18 0.55; O 109: 1.79 0.16 -1.91; O 129: -1.30 -1.05 2.04; O 83: 1.89 -1.67 0.90; O 131: -2.69 0.61 -0.78; O 121: -0.91 2.74 0.37; O 85: -0.99 -0.88 -2.65; O 144: 0.65 -2.68 -1.36; O 110: 1.26 1.04 2.61; O 159: -0.85 1.69 -2.68; O 125: -2.12 -2.70 -0.39; O 134: 3.02 1.65 0.45; In 10: 1.09 -1.50 -3.10; Ga 37: 2.16 1.87 -2.51; Zn 71: 2.49 -2.85 -0.67; In 13: -3.02 2.44 0.21", "nuclei": [{"nucleus": "¹⁷O of atom 83", "is": "the most changed O within 4 Å", "neighbours_(and_how_many_O_each_metal_has)": "Zn at 1.91 Å (4 O), Zn at 1.95 Å (3 O), Zn at 2.05 Å (4 O), In at 2.23 Å (5 O)", "from_the_defect_Å": 2.68, "in_the_perfect_film": "Zn at 1.89 Å (4 O), Zn at 2.00 Å (4 O), Zn at 2.02 Å (4 O), In at 2.23 Å (6 O)", "moved_from_there_Å": 0.1, "in_the_perfect_film_in_r²SCAN": {"C_Q_MHz": 2.11, "η": 0.49}, "C_Q_MHz": {"r²SCAN": 2.58, "LAK": 2.48, "HSE06": 2.64}, "η": {"r²SCAN": 0.31, "LAK": 0.23, "HSE06": 0.33}}, {"nucleus": "⁷¹Ga of atom 39", "is": "a metal with a share of the trapped electrons", "neighbours": "O at 1.87, 1.91 and 1.91 Å; nearest metal In at 2.88 Å", "from_the_defect_Å": 1.59, "in_the_perfect_film": "O at 1.83, 1.83, 1.86 and 1.86 Å; nearest metal Zn at 2.89 Å", "moved_from_there_Å": 0.24, "s_electrons_gained_in_r²SCAN": 0.07, "in_the_perfect_film_in_r²SCAN": {"C_Q_MHz": 15.8, "η": 0.56}, "C_Q_MHz": {"r²SCAN": 13.9, "LAK": 14.8, "HSE06": 14.5}, "η": {"r²SCAN": 0.59, "LAK": 0.68, "HSE06": 0.58}}, {"nucleus": "¹¹⁵In of atom 17", "is": "a metal with a share of the trapped electrons", "neighbours": "O at 2.09, 2.16, 2.18 and 2.19 Å; nearest metal Ga at 2.88 Å", "from_the_defect_Å": 1.9, "in_the_perfect_film": "O at 2.10, 2.13, 2.14, 2.15 and 2.17 Å; nearest metal In at 3.19 Å", "moved_from_there_Å": 0.27, "s_electrons_gained_in_r²SCAN": 0.07, "in_the_perfect_film_in_r²SCAN": {"C_Q_MHz": -144, "η": 0.93}, "C_Q_MHz": {"r²SCAN": 138, "LAK": 139, "HSE06": 151}, "η": {"r²SCAN": 0.78, "LAK": 0.83, "HSE06": 0.81}}], "other_atoms_within_4_Å": {"columns": "the atom (and its neighbours), its distance from the defect in Å, C_Q in MHz in the perfect film in r²SCAN, the same here in r²SCAN, LAK and HSE06, and η here in r²SCAN", "rows": ["Zn 55 (3 O, was 4 O) 2.00 19.3 37.9 38.2 38.0 0.24", "In 9 (5 O, was 6 O) 2.26 157 222 217 234 0.39", "O 109 (InGaZn) 2.62 5.24 4.72 4.42 4.95 0.43", "O 129 (In2Ga) 2.64 5.88 6.36 5.86 6.61 0.36", "O 131 (InGaZn) 2.86 -2.39 2.73 2.49 2.74 0.89", "O 121 (In3) 2.91 4.05 3.78 3.57 3.92 0.82", "O 85 (In3Ga) 2.97 1.80 2.13 1.98 2.18 0.75", "O 144 (In3Zn) 3.07 3.72 3.49 3.23 3.66 0.53", "O 110 (In2Ga) 3.08 3.78 3.87 3.48 4.04 0.39", "O 159 (InGa2) 3.28 4.63 4.25 4.07 4.42 0.74", "O 125 (In2GaZn) 3.45 -0.90 -0.83 -0.75 -0.87 0.55", "O 134 (Ga2Zn) 3.47 5.44 5.29 4.98 5.45 0.17", "In 10 (6 O) 3.61 -73 109 107 113 0.79", "Ga 37 (4 O) 3.80 12.8 12.2 12.3 12.8 0.75", "Zn 71 (4 O) 3.84 21.4 24.3 24.6 24.7 0.46", "In 13 (5 O) 3.89 -209 -172 -170 -181 0.98"]}, "run_times": ["r²SCAN ground state, with core levels and field gradients, in VASP, 2 runs (167 to 168 atoms): 543 to 793 s each on 16 vCPUs (AMD EPYC, Intel Xeon).", "LAK ground state, with core levels and field gradients, in VASP (167 atoms): 821 s on 16 vCPUs (AMD EPYC).", "HSE06 ground state, with core levels and field gradients, in VASP (167 atoms): 2,692 s on 16 vCPUs (Intel Xeon)."]}